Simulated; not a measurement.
{"formula": "Mg3Rh2Si", "space_group": "Fd-3m", "property": "optical response and colour of a metal", "method": {"name": "r²SCAN", "program": "dft", "known_error": "In our tests on 21 metals, its reflectance near 633 nm missed the measured one by 4 percentage points in the median, but by 19 to 28 in copper, TiN and AuAl₂, and in an earlier test by 38 in VN."}, "notes": ["The spectrum is that of independent particles, without local fields or spin–orbit coupling. The free electrons' damping isn't calculated, but taken as 0.1 eV. The transitions between bands are smeared by 0.1 eV, and their lifetimes, which would smooth peaks and dips, are left out.", "A reflectance is a flat surface's at normal incidence, and the colour is that of its mirror reflection in daylight. They and ε are means over polarisations. The film is free-standing and has that mean ε, and the sunlight is AM1.5G. The sphere is far smaller than the wavelength, and a value for a range is a mean over photon energy. The dip is the lowest clear local minimum from 390 to 750 nm, and its place is only rough.", "The lowest plasmon is taken as the first energy at which ε₁ rises through zero with an ε₂ under 2, or under 5 if that zero is sharp. The strongest peak of energy loss can lie far higher. Over 8 eV ε₁ often grazes zero, so the plasmon can be many eV wide, and another zero could have counted. Its energy hasn't been tested against measurement."], "structure": {"origin_choice": 2, "cell": {"a": 11.556}, "sites": [["Mg", "48f", 0.4276, 0.125, 0.125], ["Rh", "32e", 0.2106, 0.2106, 0.2106], ["Si", "16c", 0, 0, 0]], "relaxed_in": "r²SCAN", "starting_structure": "a guess, made by putting other elements into another crystal's structure, and relaxing or resizing it with learned potentials"}, "values": {"unscreened_plasma_energy_of_free_electrons_eV": 2.63, "lowest_plasmon_eV": 16.65, "interband_onset_eV": null, "reflectance_percent": {"450 nm": 58, "550 nm": 52, "633 nm": 57, "650 nm": 56}, "permittivity_at_633_nm": {"ε1": 0.05, "ε2": 24}, "dip_in_reflectance": {"wavelength_nm": 520, "reflectance_percent": 50}, "interband_ε2": {"0.5 eV": 60, "0.75 eV": 34, "1 eV": 29, "1.25 eV": 24, "1.5 eV": 23, "2 eV": 23, "3 eV": 16, "5 eV": 5.8}, "colour_CIELAB": {"L*": 78, "a*": 6, "b*": -4, "C*": 7}, "sunlight_absorbed_by_an_opaque_piece_percent": 43, "daylight_through_a_10_nm_film_percent": 23, "absorption_of_a_small_sphere_in_water_um2_per_um3": {"400 to 700 nm": 13, "700 to 1350 nm": 5.6}, "mean_interband_ε2_from_800_to_2500_nm": 31}, "ground_state": {"method": "r²SCAN", "program": "dft", "energy_above_hull_meV_per_atom": 0, "magnetic_order": "none"}, "notes_on_the_results": {"notes": ["The mean ε₁ first rises through zero at 1.19 eV, but with an ε₂ of 26 that is too damped to count as a plasmon. The lowest zero that is sharp, or has little loss, is the plasmon at 16.65 eV.", "The mean ε₂ of the transitions between bands is already over 1 at 0.3 eV, the lowest energy that is looked at, so no onset is given. A clear window, in which it stays under 1 just above the plasmon, is looked for only where the plasmon lies under 5 eV.", "The absorption of a small sphere of it in water has no strong, clear peak between 0.5 and 5 eV, but rises to 92 μm² per μm³ by 5 eV. The sphere's plasmon needs ε₁ near −3.5 and a small ε₂."]}, "run_times": {"this_property": ["r²SCAN single point with independent-particle optics (24 atoms, 6×6×6 k-mesh, 293 bands, k·p interpolation between the k-points): 2.2 min on 4 vCPUs (Intel Xeon)."]}}